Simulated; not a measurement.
{"formula": "LiBa2ReN4", "space_group": "P2_1/m", "property": "band gap under pressure", "method": {"name": "r²SCAN, from cells of slightly less and more volume with the shape and atoms relaxed, at 0 K", "program": "dft", "known_error": "In our tests of r²SCAN on nine mostly stiff crystals without moments, the gap's dE/d ln V was on average 1.0 eV from the measured one and its dE/dP 7 meV per GPa, though a soft crystal's error per GPa can be many times that."}, "notes": ["The slopes leave out spin–orbit coupling, which can change them.", "The remaining notes are on the crystal's structure and ground state.", "The gap in r²SCAN is typically 20 to 30% too narrow, by our tests."], "caution": "Some of these results are doubtful; see the notes after them.", "values": {"gap_slope_with_pressure_meV_per_GPa": 5.8, "gap_slope_with_log_volume_eV": -0.37, "least_direct_gap_slope_with_log_volume_eV": -0.37, "hydrostatic_bulk_modulus_GPa": 62.9}, "structure": {"cell": {"a": 6.54, "b": 6.002, "c": 7.485, "beta": 109.71}, "sites": [["Li", "2e", 0.15, 0.25, 0.3644], ["Ba", "2e", 0.6912, 0.25, 0.4217], ["Ba", "2e", 0.7647, 0.25, 0.946], ["Re", "2e", 0.2073, 0.25, 0.7861], ["N", "2e", 0.3727, 0.25, 0.0337], ["N", "2e", 0.3793, 0.25, 0.6343], ["N", "4f", 0.032, 0.0077, 0.7347]], "relaxed_in": "r²SCAN", "starting_structure": "a calculated one from the Materials Project"}, "ground_state": {"method": "r²SCAN", "program": "dft", "energy_above_hull_meV_per_atom": 0, "band_gap_eV": 2.19, "band_gap_with_spin_orbit_eV": 2.19, "magnetic_order": "none"}, "notes_on_the_results": {"notes": ["With 2% less and more volume (steps of 0.02 in ln V), and the shape and atoms relaxed, the pressure changes by +1.31 and −1.21 GPa, which is a bulk modulus of 62.9 GPa. Each 1% of volume changes a by 0.26%, b by 0.24% and c by 0.61%, and the angles too.", "The r²SCAN gap changes by +8 meV when squeezed and by −7 meV when stretched, so dE/d ln V is −0.37 eV and dE/dP is 5.8 meV per GPa.", "The gap stays direct, so the least direct gap has nearly the same slope.", "A slope of under 1 eV in the volume is within the method's error, so even its sign is unsure."]}, "run_times": {"this_property": ["r²SCAN relaxation in a fixed cell, 9 runs (16 atoms, 150 k-points): from 14 s (3 steps) to 29 s (5 steps) on 16 vCPUs (AMD EPYC), summing to 3.3 min.", "r²SCAN single point with band energies, 3 runs (16 atoms, 36 k-points): from 7 s (bands at 60 k-points) to 12 s (bands at 61 k-points) on 16 vCPUs (AMD EPYC), summing to 29 s.", "Together these used 60 vCPU-minutes."]}}